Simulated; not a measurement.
{"property": "how strain changes a hop's barrier", "host": "zircon-type ZrSiO4", "formula": "ZrSiO4", "defect": "an interstitial Co", "symbol": "Co_i", "method": "Plane-wave PAW DFT, in a supercell of 180 sites with one k-point away from Γ, Gaussian smearing of 0.01 eV and no symmetry, at 0 K and without vibrations, dispersion or spin–orbit coupling. The starts are the lowest form and the highest saddle of the lowest path for long-range travel that a search with elastic bands had found in r²SCAN, without strain and with an older build. r²SCAN relaxed the atoms to 0.005 eV/Å without strain, and to 0.01 at each strain of the series. The saddle, to twice those forces, came from a minimum-mode search that tested its curvature and order once but not its ends, and was mostly followed by relaxations across that mode and our own Newton steps along it. HSE06 and PBEsol each moved the atoms again, without strain. Each method has its own lattice and elastic constants, and its cutoff's middle is 570 eV in r²SCAN, 510 eV in HSE06 and 510 eV in PBEsol. Each relaxed cell was searched for lower electronic states, with an open shell's net spin held. A strained one starts from the unstrained structure and magnetic order, so another form may come lower under strain. Dipoles come from the stress less the perfect supercell's, averaged over the defect's own symmetry. Charged formation energies have Kumagai and Oba's correction, with r²SCAN's static permittivity and its slope in the strain. Their dipoles take the band edge's own slope, in place of the program's estimated offset. A barrier is a plain difference of energies.", "known_error": "This kind missed its check against measurements. The main methods missed five measured migration volumes, all small, by 93% of their mean size on average. Only one was in a host with a gap, germanium, where r²SCAN has the right sign but over twice the size. No saddle's anisotropy was checked. A migration volume can depend on the supercell's size, mostly in oxides and Ge. In r²SCAN a larger supercell changed 13 of 77 migration volumes by over 10% and 0.5 Å³, with a median of 19% among those. Ten of them were among the 32 in oxides, and two among the five in Ge.", "definitions": "Strain and stress are positive in tension. The conventional cell's a lies along x and its b in the plane of x and y, and tensors are listed as xx, yy, zz, yz, xz and xy. The elastic dipole is minus the formation energy's slope in the strain, with the atoms' chemical potentials fixed. The relaxation volume is that energy's slope in the pressure, where 1 Å³ is 6.24 meV/GPa. It's the crystal's change of volume at a fixed number of sites. An atom's listed neighbours are only its nearest, and may leave out bonds that are over about a tenth longer. A charged defect's values depend on where its electrons go, and have the Fermi level tied to the valence band's top unless they name the conduction band. Where a strain splits either edge, dipoles and slopes take its mean. The barrier is the saddle's energy over the lowest form's, which needn't lie beside it, and leaves out the defect's formation. The migration dipole is the saddle's less the mean over the lowest form's orientations, and a positive migration volume means that pressure raises the barrier. Under biaxial strain the crystal is a film on the named plane with a free face, and under uniaxial stress a bar along the named direction with free sides, both by linear elasticity. Slopes are for the printed orientation under each equivalent plane or direction. The series takes at each sign the one that lowers the energy most, as if the defect could turn, and does so for the form and the saddle separately, so it gives the easiest copy of this hop, which needn't be enough for long-range travel. The barrier's slopes hold only while a strain splits the lowest form's orientations by less than kT.", "notes": ["By the search, a change of spin on the way could lower the barrier.", "This charge needn't be the stable one at a given Fermi level.", "Without strain, one such path runs only along one line, or any equivalent one, and the search found none as low that spreads further.", "All the methods share a supercell and k-point that needn't have the host's symmetry. Where an unpaired electron has nearly equal orbitals to choose from, that can pick one or turn the dipole.", "In r²SCAN the search for lower electronic states lowered the saddle by 0.42 eV, and the values are for that lower state."], "host_crystal": {"space_group": "I4_1/amd", "a_b_c_Å": {"r²SCAN": [6.623, 6.623, 5.988], "HSE06": [6.616, 6.616, 5.966], "PBEsol": [6.616, 6.616, 5.976]}, "volume_per_atom_Å3": {"r²SCAN": 10.94, "HSE06": 10.88, "PBEsol": 10.9}, "bulk_modulus_GPa": {"r²SCAN": 223, "HSE06": 223, "PBEsol": 217}, "elastic_constants_in_r²SCAN_GPa": {"C11": 417, "C12": 66, "C13": 154, "C33": 480, "C44": 110, "C66": 49}, "band_gap_eV": {"r²SCAN": 5.24, "HSE06": 6.49, "PBEsol": 4.7}, "gap_under_pressure_meV_per_GPa": {"r²SCAN": 27.6, "HSE06": 27.5, "PBEsol": 25.8}}, "lowest_form": {"charge": 3, "net_spin_μB": 0, "structure_in_r²SCAN": {"point_group_within_0.1_Å": "2", "in_words": "One Co lies between the sites, with 6 O at 1.87 to 1.97 Å and 2 Si at 2.50 Å. The host's other largest moves are O by 0.49 Å and O by 0.49 Å.", "nearest_atoms_Å": ["Co 0.00 0.00 0.00", "O 1.83 -0.24 0.31", "O -1.83 -0.24 -0.30", "O 0.33 -1.29 -1.39", "O -0.33 -1.29 1.39", "O 0.40 1.56 -1.14", "O -0.39 1.56 1.14", "Si -1.81 -1.57 0.72", "Si 1.81 -1.57 -0.72"]}, "Bader_charges_and_volumes_in_r²SCAN": "Co +1.42 e and 7.0 Å³; the perfect host's O -1.52 e and 13.3 Å³; the perfect host's Si +3.32 e and 2.8 Å³; the perfect host's Zr +2.77 e and 9.6 Å³", "elastic_dipole_eV": {"r²SCAN": [17.7, 5.4, 10.7, 0.0, -1.4, 0.0], "HSE06": [17.3, 4.3, 11.9, 0.0, -1.3, 0.0], "PBEsol": [14.9, 3.5, 11.7, 0.0, -1.9, 0.0]}, "relaxation_volume_Å3": {"r²SCAN": 8.2, "HSE06": 7.9, "PBEsol": 7.2}, "relaxation_volume_with_the_Fermi_level_at_the_conduction_band_Å3": {"r²SCAN": 21.4, "HSE06": 21.1, "PBEsol": 19.6}}, "saddle": {"charge": 3, "net_spin_μB": 4, "structure_in_r²SCAN": {"point_group_within_0.04_Å": "2", "in_words": "One Co lies between the sites, with 4 O at 1.83 to 1.92 Å and 1 Si at 2.53 Å. The host's other largest moves are Zr by 0.33 Å. The largest moments, in μB, are 2.88 on Co, 0.23 on O, 0.23 on O and 0.17 on O.", "nearest_atoms_Å": ["Co 0.00 0.00 0.00", "O 0.46 1.70 0.49", "O -1.69 -0.46 -0.50", "O 1.61 -0.41 -0.95", "O 0.42 -1.62 0.94", "Si 1.79 -1.79 -0.01", "Zr -1.89 1.90 -0.01"]}, "Bader_charges_and_volumes_in_r²SCAN": "Co +1.61 e and 7.2 Å³", "elastic_dipole_eV": {"r²SCAN": [19.0, 19.0, 11.7, 1.1, 1.1, 0.8], "HSE06": [19.3, 19.3, 12.7, 1.2, 1.2, 0.9], "PBEsol": [16.3, 16.3, 12.8, 1.2, 1.2, 0.6]}, "relaxation_volume_Å3": {"r²SCAN": 12.5, "HSE06": 12.9, "PBEsol": 11.5}, "relaxation_volume_with_the_Fermi_level_at_the_conduction_band_Å3": {"r²SCAN": 25.8, "HSE06": 26.1, "PBEsol": 23.9}}, "hop": {"largest_moves_between_its_ends": "Co by (0.1, 0.1, 1.5) Å", "barrier_eV": {"r²SCAN": 1.02, "HSE06": 0.82, "PBEsol": 1.33}, "migration_dipole_eV": {"r²SCAN": [7.4, 7.4, 1.0, 1.1, 1.1, 0.8], "HSE06": [8.5, 8.5, 0.7, 1.2, 1.2, 0.9], "PBEsol": [7.0, 7.0, 1.0, 1.2, 1.2, 0.6]}, "migration_volume_Å3": {"r²SCAN": 4.3, "HSE06": 5.0, "PBEsol": 4.2}, "slopes_of_the_barrier": {"meV_per_%_of_biaxial_strain": {"(0 0 1)": {"r²SCAN": -141, "HSE06": -166, "PBEsol": -134}}, "meV_per_%_of_strain_under_uniaxial_stress": {"[1 0 0], [0 1 0]": {"r²SCAN": -68, "HSE06": -79, "PBEsol": -63}}}, "classical_rates_with_an_assumed_prefactor_of_1e13_per_s": {"at_400_°C": {"log10_of_hops_per_s": {"r²SCAN": 5.4, "HSE06": 6.9, "PBEsol": 3.1}, "factor_at_1_GPa_of_pressure": {"r²SCAN": 0.63, "HSE06": 0.59, "PBEsol": 0.63}, "range_of_the_methods_in_decades": 3.8}}}, "agreement_of_the_methods": "Each of the defect's volumes and slopes has 3 methods. Of the 7 that aren't close to zero, they agree on every sign, and their range is a median 12% of the largest size.", "series_in_r²SCAN": {"hydrostatic_pressure": {"volume_change_%": [-1.5, 0.0, 1.5], "pressure_GPa": [3.48, 0.0, -3.21], "lowest_form": {"mean_distance_from_Co_to_its_6_nearest_O_Å": [1.916, 1.922, 1.928]}, "saddle": {"mean_distance_from_Co_to_its_4_nearest_O_Å": [1.87, 1.873, 1.876]}, "barrier_eV": [1.112, 1.02, 0.93]}, "biaxial_strain_on_(0 0 1)": {"strain_%": [-2.0, -1.0, 0.0, 1.0, 2.0], "stress_GPa": [-8.51, -4.05, 0.0, 3.64, 6.89], "volume_change_per_unit_strain": 1.36, "lowest_form": {"mean_distance_from_Co_to_its_6_nearest_O_Å": [1.906, 1.914, 1.922, 1.929, 1.936]}, "saddle": {"mean_distance_from_Co_to_its_4_nearest_O_Å": [1.86, 1.866, 1.873, 1.88, 1.889]}, "barrier_eV": [1.305, 1.162, 1.02, 0.878, 0.731]}, "uniaxial_stress_along_[1 0 0]_unless_another_is_named": {"strain_%": [-1.0, 0.0, 1.0], "stress_GPa": [-3.81, 0.0, 3.53], "volume_change_per_unit_strain": 0.65, "lowest_form": {"direction": ["[0 1 0]", null, "[1 0 0]"], "mean_distance_from_Co_to_its_6_nearest_O_Å": [1.918, 1.922, 1.925]}, "saddle": {"mean_distance_from_Co_to_its_4_nearest_O_Å": [1.87, 1.873, 1.877]}, "barrier_eV": [1.151, 1.02, 1.015]}}, "run_times": ["r²SCAN relaxation and search for lower states of the perfect supercell, in the DFT code (180 atoms): 416 s on 8 vCPUs (AMD EPYC).", "r²SCAN relaxation and search for lower states, in the DFT code (181 atoms): 1,981 s on 8 vCPUs (AMD EPYC 9755).", "r²SCAN relaxations and searches for lower states under strain of the perfect supercell, in the DFT code, 4 runs (180 atoms): 612 to 976 s each on 8 vCPUs (AMD EPYC).", "r²SCAN relaxations and searches for lower states under strain, in the DFT code (181 atoms): 9,730 s on 8 vCPUs (AMD EPYC 9755).", "r²SCAN saddle search and search for lower states, in the DFT code (181 atoms): 3,230 s on 8 vCPUs (AMD EPYC 9755).", "r²SCAN saddle searches and searches for lower states under strain, in the DFT code (181 atoms): 6,562 s on 8 vCPUs (AMD EPYC 9755).", "HSE06 relaxation and search for lower states of the perfect supercell, in the DFT code (180 atoms): 40 s on one H100.", "HSE06 relaxation and search for lower states, in the DFT code (181 atoms): 75 s on one H100.", "HSE06 saddle search and search for lower states, in the DFT code (181 atoms): 61 s on one H100.", "PBEsol relaxation and search for lower states of the perfect supercell, in the DFT code (180 atoms): 130 s on 8 vCPUs (AMD EPYC).", "PBEsol relaxation and search for lower states, in the DFT code (181 atoms): 277 s on 8 vCPUs (AMD EPYC 9755).", "PBEsol saddle search and search for lower states, in the DFT code (181 atoms): 370 s on 8 vCPUs (AMD EPYC 9755)."]}